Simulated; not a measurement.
{"formula": "GaVI4", "space_group": "P2/m", "property": "band gap", "method": {"name": "HSE06, without phonons or spin–orbit coupling", "program": "dft", "known_error": "In our tests on 44 magnetic insulators of 3d metals, HSE06 missed the measured gap, mostly an edge of absorption, by 0.7 eV on average, and was usually too wide."}, "notes": ["Whether the gap is direct is judged in the zone of the magnetic cell, which is twice as large as the crystal's primitive cell and folds its bands.", "Spin–orbit coupling, which is left out, may narrow or close this gap.", "In our tests on 207 iodides, it took 0.2 eV off the gap in the median, and up to 0.5.", "HSE06 can hold up moments and open a false gap in a compound that is really a metal, as many with one d electron or a mixed valence are.", "HSE06 with spin–orbit coupling isn't set up here for magnets.", "The remaining notes are on the crystal's structure and ground state.", "r²SCAN+U+rVV10 can choose the wrong magnetic order, or give one to a crystal that really has none."], "caution": "The crystal's structure or ground state is in some doubt; see the notes after the results.", "structure": {"cell": {"a": 6.725, "b": 4.108, "c": 7.249, "beta": 91.37}, "sites": [["Ga", "1a", 0, 0, 0], ["V", "1f", 0, 0.5, 0.5], ["I", "2m", 0.2385, 0, 0.3447], ["I", "2n", 0.2474, 0.5, 0.8208]], "relaxed_in": "r²SCAN+U+rVV10 (U = 1 eV on V)", "starting_structure": "a calculated one from the Alexandria database"}, "values": {"band_gap_eV": 0.13, "gap_type": "indirect", "least_direct_gap_eV": 0.78, "band_gap_with_spin_orbit_eV": null, "sizes_of_the_largest_moments_within_atomic_spheres_μB": {"V": 2.61, "Ga": 0.28, "I": 0.12}}, "ground_state": {"method": "r²SCAN+U+rVV10", "program": "dft", "energy_above_hull_meV_per_atom": 68, "band_gap_eV": 0.0, "band_gap_with_spin_orbit_eV": 0.0, "magnetic_order": "antiferromagnetic", "kind_of_order_is_decided_in_this_method": false}, "notes_on_the_results": {"notes": ["The remaining notes are on the crystal's structure and ground state.", "The magnetic order is undecided, since the lowest states are too close to rank with confidence.", "The crystal comes out as a metal with its U, which suits insulators: a U favours moments, and an order of charges or orbitals that would open a gap can be missed."]}, "run_times": {"this_property": ["HSE06 single point with band energies, 3 runs (12 atoms, 40 k-points, spin-polarised): from 62 s to 69 s (both of those: bands at 7 k-points) on 32 vCPUs, summing to 3.3 min.", "PBEsol+U single point, 2 runs (12 atoms, 6 k-points, spin-polarised): 5 to 8 s each on 4 vCPUs (AMD EPYC).", "PBEsol+U search for the lowest filling of the orbitals (12 atoms, 6 k-points, spin-polarised, light settings): 10 s on 4 vCPUs (AMD EPYC).", "Together these used 1.8 vCPU-hours."]}}